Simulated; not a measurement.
{"formula": "Nb4Sn2CN", "space_group": "P-3m1", "property": "Mössbauer parameters", "of": {"nucleus": "119Sn"}, "method": {"name": "r²SCAN", "program": "dft", "known_error": "In our tests its isomer shifts missed 27 measured ones by 0.12 mm/s on average, and its splittings were typically a quarter off, and too large for tin(II)."}, "notes": ["The parameters are for atoms at rest. Velocities are for the γ ray of 23.87 keV. The splitting has the sign of eQVzz, for the excited level's tabulated quadrupole moment Q of −132 mb (Stone, IAEA, INDC(NDS)-0833, 2021).", "The isomer shift is against CaSnO₃ or SnO₂, from the density at the nucleus by a straight line that is fitted to the measured shifts of 27 sites. How well it ranks similar crystals hasn't been tested.", "Spin–orbit coupling is left out, which can move the gradients at and beside Sn. In our tests it moved some heavy elements' by next to nothing, and Bi's in Bi₂Se₃ by over half."], "values": {"sites": {"Sn": {"isomer_shift_mm_per_s": 1.95, "quadrupole_splitting_mm_per_s": 2.1, "Vzz_1e21_V_per_m2": -25.3, "asymmetry": 0, "Vzz_axis": "along c"}}}, "structure": {"cell": {"a": 3.273, "c": 13.62}, "sites": [["Nb", "2d", "1/3", "2/3", 0.0833], ["Nb", "2d", "1/3", "2/3", 0.4209], ["Sn", "2d", "1/3", "2/3", 0.7476], ["C", "1a", 0, 0, 0], ["N", "1b", 0, 0, 0.5]], "relaxed_in": "r²SCAN", "starting_structure": "a calculated one from the Open Quantum Materials Database"}, "ground_state": {"method": "r²SCAN", "program": "dft", "energy_above_hull_meV_per_atom": 76, "magnetic_order": "none"}, "notes_on_the_results": {"notes": ["By Löwdin's projections, Sn's valence shell holds 1.36 s and 2.77 p electrons, of which the p orbital along the axis of Vzz holds 1.14 electrons, and the two across it 0.82 each on average. These counts move charge from anions to cations, so they compare only between sites with like neighbours, and to about 0.03 electron. In our tests such counts followed large changes of a gradient, but not always those of about 10%. In a few test crystals an s electron was worth about +3.6 mm/s of shift, and a p electron −0.4."]}, "run_times": {"this_property": ["r²SCAN single point with electric field gradients, 2 runs (8 atoms): 7 s (1,805 k-points) and 11 s (3,528 k-points) on 16 vCPUs.", "r²SCAN single point (8 atoms, 900 k-points): 11 s on 4 vCPUs (AMD EPYC).", "Together these used 5.5 vCPU-minutes."]}}